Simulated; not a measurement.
{"formula": "Ca2MnGe2", "space_group": "C2/m", "property": "plasma frequency and Fermi velocity", "method": {"name": "r²SCAN", "program": "The DFT code and BoltzTraP2 26.3.1", "known_error": "In our tests on 28 metals, its plasma frequencies missed the measured ones by 13% in the median and were mostly too high, most of all in the magnets Fe and FeSn, at 1.7 and 2.6 times the measured."}, "notes": ["BoltzTraP2 interpolated the bands from 2578 irreducible k-points. The sums over the Fermi surface are at 300 K, without spin–orbit coupling. The plasma frequency is Drude's, unscreened. All electrons are taken to have one mean free path λ, which isn't calculated. Correlations that make electrons heavier are left out.", "These are the figures of the magnetic order that is given, and can change much with that order.", "The remaining notes are on the crystal's structure and ground state.", "r²SCAN can give a metal moments that are too large, or that the real one lacks, and can choose the wrong order."], "caution": "Some of these results are doubtful; see the notes after them.", "structure": {"cell": {"a": 11.105, "b": 4.424, "c": 10.515, "beta": 119.56}, "sites": [["Ca", "4i", 0.0073, 0, 0.1784], ["Ca", "4i", 0.1815, 0, 0.6041], ["Mn", "4i", 0.2794, 0, 0.1264], ["Ge", "4i", 0.3628, 0, 0.9364], ["Ge", "4i", 0.4877, 0, 0.6184]], "relaxed_in": "r²SCAN", "starting_structure": "a calculated one from the Alexandria database"}, "values": {"plasma_frequency_eV": 0.83, "rms_fermi_velocity_1e5_m_per_s": 1.71, "resistivity_times_mean_free_path_1e-16_ohm_m2": 148, "lowest_plasma_frequency_eV": 0.4, "highest_plasma_frequency_eV": 1.3, "resistivity_times_mean_free_path_along_best_axis_1e-16_ohm_m2": 70.0, "resistivity_times_mean_free_path_along_worst_axis_1e-16_ohm_m2": 393}, "ground_state": {"method": "r²SCAN", "program": "dft", "energy_above_hull_meV_per_atom": 50, "magnetic_order": "antiferromagnetic"}, "notes_on_the_results": {"notes": ["The plasma frequency is 1.30 eV along b, 0.48 at 6° from the normal to the bc plane and 0.40 at 6° from c, with a root mean square of 0.83. On their own k-mesh, these sums have 0.20 states per eV and atom at the Fermi level.", "The resistivity times λ is 70.0 × 10⁻¹⁶ Ω m² along b, 297 at 9° from the normal to the bc plane and 393 at 9° from c, with a harmonic mean of 148.", "In this method it has few carriers, whose number rests on a slight overlap of the bands, so these figures are only rough.", "The remaining notes are on the crystal's structure and ground state.", "Against the structure on which the magnetic orders were first compared, the lowest one's relaxation strains the crystal by up to 1.3% and shifts atoms by up to 0.09 Å."]}, "run_times": {"this_property": ["r²SCAN single point with band energies, 14 runs (20 atoms, 216 k-points, spin-polarised): from 55 s (bands at 60 k-points) to 2.6 min (bands at 320 k-points) on 16 vCPUs (AMD EPYC), summing to 29 min.", "BoltzTraP2, band interpolation and Boltzmann transport, 5 runs (20 atoms, 16 bands): from 3 s (60 irreducible k-points) to 34 s (2,578 irreducible k-points) on 4 vCPUs (AMD EPYC), summing to 50 s.", "Together these used 7.8 vCPU-hours."]}}